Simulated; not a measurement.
{"material": "amorphous Sc₀.₈Si₀.₂O₁.₆ on Si", "family": "amorphous insulators on silicon, germanium and other cubic channels", "design": {"channel": "Si", "host": "Sc", "guest": "Si", "share": 0.2, "nitrogen": 0}, "what": "one periodic stack of amorphous Sc₀.₈Si₀.₂O₁.₆ and Si(001), with two interfaces", "formula": "Sc36O88Si97", "method": "A stack is periodic, with two abrupt interfaces on Si(001), and has no native oxide, interlayer, hydrogen or fixed charge. The insulator has just enough extra anions to take the electrons of the faces' cut bonds. The insulator was melted and quenched between the faces by the learned potential PET-MAD, with every mass set to 25 u, under restraints that keep the channel whole, its back bonds free of anions, the anions apart and the film unpolarised. Then r²SCAN relaxed it for up to about eight steps at one k-point, with the channel's inner planes held, and lined up the two sides by the potentials at their atoms. The insulator's edges are medians over 6 cells of the glass alone, which PET-MAD quenched and r²SCAN relaxed. They are from PBE0 with 1/ε∞ of exact exchange, in one snapshot of PET-MAD's zero-point and 300 K vibrations. The channel's edges are HSE06's at r²SCAN's lattice, with the valence edge raised as spin–orbit coupling raises r²SCAN's. The code is our DFT code, but for the channel's lattice and spin–orbit shift and the glass's ε∞, which are VASP's.", "check_against_measurements": {"summary": "This method failed its check, against internal photoemission from one group on 12 channels and photoemission from seven groups on silicon. Between channels, a change in the insulator's conduction edge over the channel's valence edge was 0.68 eV off (root mean square), where 0.5 was allowed and predicting no change gives 0.70. A change of insulator was 0.69 eV off for electrons, against 0.64, and 0.87 for holes, against 0.92. Without silica, both were about twice as far off as predicting no change. Against internal photoemission, the conduction edges of insulators other than silica lay 0.5 eV too low on silicon, on average, and 0.5 eV too high on germanium. Barriers for holes were 0.7 eV too high on average, and Al₂O₃'s and HfO₂'s on silicon 0.9 to 2.3 eV too high. Nine of the alloy channels weren't compared, SiGe among them. The channel's gap, which the barrier for electrons subtracts, is unchecked, as are the density, the permittivity and the bonds.", "properties": {}}, "caveats": ["The potential feels no long-range field, and it sets where the ions near the interface end up, and so the interface's dipole. Melting eight pairs again in r²SCAN moved their mean barriers by up to 0.7 eV, and the standard errors leave that out.", "A stack has a gap if r²SCAN gives it over 0.3 eV at its one k-point. The others are averaged in, and the mean is unsound if they are the majority.", "By our own rule, a cell is partly crystallised if its cations' strongest Bragg peak is over half a perfect crystal's. Glassy ones have 0.15 to 0.4 of it, and some lie between.", "The hybrid's gaps of these glasses can miss those of real films by about 2 eV either way. Silica's is 9.9 eV against a measured 8.9 (Afanas'ev and Stesmans, 2000)."], "against_photoemission": "This very pair wasn't compared. In the check's Sc₂O₃ on Si, the insulator's conduction edge over the channel's valence edge is 0.33 eV below one group's measured value, and the barrier for holes is 0.51 eV above what follows from that group's gap of the insulator. This design may miss by another amount.", "this_stack": {"electron_barrier_ev": 1.578, "hole_barrier_ev": 3.794, "r2scan_gap_at_one_k_point_ev": 1.111}, "mean_of_all_stacks": {"electron_barrier_ev": 2.011, "hole_barrier_ev": 3.358, "percent_with_a_gap": 100.0}, "partly_crystallised": false, "strongest_bragg_peak_of_the_cations": 0.244, "mean_atom_of_the_channel_faces": {"bonds_to_insulator_anions": 2.0, "bonds_to_insulator_cations": 0.0, "bonds_along_the_face": 0.0, "share_with_under_four_bonds": 0.0}, "largest_force_left_ev_angstrom": 0.089, "quench_ps": 13.8, "structure_from_learned_potential": {"lattice_angstrom": [[10.88, 0.0, 0.0], [0.0, 10.88, 0.0], [0.0, 0.0, 31.452]], "sites_fractional": [["Si", 0.0198, 0.0286, 0.4332], ["Si", 0.2296, 0.2322, 0.4383], ["Si", 0.0123, 0.5189, 0.4331], ["Si", 0.215, 0.7393, 0.4375], ["Si", 0.5273, 0.0167, 0.4332], ["Si", 0.7311, 0.2295, 0.4358], ["Si", 0.5131, 0.5209, 0.4309], ["Si", 0.7298, 0.7316, 0.4357], ["Si", 0.126, 0.3748, 0.3922], ["Si", 0.3752, 0.1253, 0.3935], ["Si", 0.1204, 0.879, 0.3902], ["Si", 0.3672, 0.6345, 0.3924], ["Si", 0.6253, 0.3742, 0.3912], ["Si", 0.875, 0.1309, 0.3902], ["Si", 0.6297, 0.8751, 0.3897], ["Si", 0.8717, 0.6266, 0.3904], ["Si", 0.0008, 0.2536, 0.3468], ["Si", 0.2522, 0.0005, 0.3476], ["Si", 0.9971, 0.7522, 0.3466], ["Si", 0.2511, 0.5008, 0.3479], ["Si", 0.4972, 0.2507, 0.3477], ["Si", 0.7547, 0.0002, 0.3465], ["Si", 0.4981, 0.7521, 0.3472], ["Si", 0.7498, 0.4984, 0.3468], ["Si", 0.125, 0.125, 0.3027], ["Si", 0.375, 0.375, 0.3027], ["Si", 0.125, 0.625, 0.3027], ["Si", 0.375, 0.875, 0.3027], ["Si", 0.625, 0.125, 0.3027], ["Si", 0.875, 0.375, 0.3027], ["Si", 0.625, 0.625, 0.3027], ["Si", 0.875, 0.875, 0.3027], ["Si", 0.0, 0.0, 0.2594], ["Si", 0.25, 0.25, 0.2594], ["Si", 0.0, 0.5, 0.2594], ["Si", 0.25, 0.75, 0.2594], ["Si", 0.5, 0.0, 0.2594], ["Si", 0.75, 0.25, 0.2594], ["Si", 0.5, 0.5, 0.2594], ["Si", 0.75, 0.75, 0.2594], ["Si", 0.125, 0.375, 0.2162], ["Si", 0.375, 0.125, 0.2162], ["Si", 0.125, 0.875, 0.2162], ["Si", 0.375, 0.625, 0.2162], ["Si", 0.625, 0.375, 0.2162], ["Si", 0.875, 0.125, 0.2162], ["Si", 0.625, 0.875, 0.2162], ["Si", 0.875, 0.625, 0.2162], ["Si", 0.0, 0.25, 0.173], ["Si", 0.25, 0.0, 0.173], ["Si", 0.0, 0.75, 0.173], ["Si", 0.25, 0.5, 0.173], ["Si", 0.5, 0.25, 0.173], ["Si", 0.75, 0.0, 0.173], ["Si", 0.5, 0.75, 0.173], ["Si", 0.75, 0.5, 0.173], ["Si", 0.125, 0.125, 0.1297], ["Si", 0.375, 0.375, 0.1297], ["Si", 0.125, 0.625, 0.1297], ["Si", 0.375, 0.875, 0.1297], ["Si", 0.625, 0.125, 0.1297], ["Si", 0.875, 0.375, 0.1297], ["Si", 0.625, 0.625, 0.1297], ["Si", 0.875, 0.875, 0.1297], ["Si", 0.0086, 0.9956, 0.0871], ["Si", 0.2494, 0.2467, 0.0855], ["Si", 0.9969, 0.5041, 0.0846], ["Si", 0.2513, 0.7464, 0.0863], ["Si", 0.5059, 0.9982, 0.0858], ["Si", 0.7517, 0.2446, 0.087], ["Si", 0.5049, 0.4967, 0.0873], ["Si", 0.7507, 0.7469, 0.0842], ["Si", 0.1228, 0.3753, 0.0432], ["Si", 0.3771, 0.1176, 0.0426], ["Si", 0.1287, 0.8694, 0.0418], ["Si", 0.3824, 0.6221, 0.0447], ["Si", 0.6231, 0.3661, 0.0441], ["Si", 0.884, 0.1207, 0.0459], ["Si", 0.6365, 0.8813, 0.0403], ["Si", 0.8697, 0.622, 0.0369], ["Si", 0.9866, 0.2581, 0.0008], ["Si", 0.2871, 0.9626, 0.0], ["Si", 0.978, 0.7759, 0.9973], ["Si", 0.2692, 0.4828, 0.0032], ["Si", 0.4735, 0.2673, 0.0002], ["Si", 0.7822, 0.9965, 0.9963], ["Si", 0.4997, 0.7566, 0.002], ["Si", 0.7668, 0.4554, 0.9977], ["O", 0.8792, 0.8847, 0.9836], ["Sc", 0.4075, 0.6778, 0.5916], ["O", 0.9622, 0.5891, 0.799], ["O", 0.0564, 0.0016, 0.5659], ["O", 0.2324, 0.9676, 0.7289], ["O", 0.3931, 0.857, 0.9831], ["O", 0.4374, 0.1873, 0.7184], ["Sc", 0.5824, 0.6036, 0.5169], ["Sc", 0.6841, 0.821, 0.6032], ["O", 0.027, 0.3249, 0.8247], ["Sc", 0.4458, 0.823, 0.9131], ["Sc", 0.1515, 0.186, 0.8279], ["Si", 0.0232, 0.3545, 0.6956], ["O", 0.0178, 0.7692, 0.5361], ["O", 0.1149, 0.6254, 0.451], ["Sc", 0.1533, 0.1154, 0.9181], ["Sc", 0.1131, 0.1138, 0.7272], ["Si", 0.8108, 0.1331, 0.6958], ["O", 0.6813, 0.2079, 0.7013], ["O", 0.4888, 0.9726, 0.8834], ["Sc", 0.3285, 0.349, 0.7471], ["O", 0.6381, 0.9355, 0.6504], ["Sc", 0.4845, 0.8603, 0.6735], ["O", 0.2973, 0.596, 0.6345], ["O", 0.8536, 0.8101, 0.6376], ["O", 0.6277, 0.1235, 0.4458], ["Sc", 0.566, 0.5548, 0.671], ["O", 0.462, 0.4798, 0.477], ["O", 0.8754, 0.9038, 0.8085], ["O", 0.0078, 0.266, 0.5483], ["Si", 0.5878, 0.7271, 0.8211], ["O", 0.4991, 0.3931, 0.6974], ["O", 0.1733, 0.7587, 0.6886], ["Si", 0.8699, 0.0282, 0.7823], ["O", 0.9178, 0.7152, 0.7296], ["O", 0.5716, 0.7656, 0.5515], ["Sc", 0.16, 0.6614, 0.9131], ["O", 0.5231, 0.1947, 0.6387], ["Sc", 0.1819, 0.8524, 0.841], ["O", 0.0439, 0.1991, 0.9586], ["O", 0.191, 0.7453, 0.7842], ["O", 0.9528, 0.4973, 0.563], ["Sc", 0.8025, 0.566, 0.757], ["Sc", 0.8997, 0.3003, 0.7789], ["O", 0.2509, 0.1799, 0.7747], ["Si", 0.2021, 0.908, 0.6813], ["Sc", 0.3461, 0.4099, 0.528], ["O", 0.1297, 0.0275, 0.8607], ["O", 0.2474, 0.2715, 0.5736], ["O", 0.7259, 0.2673, 0.579], ["Sc", 0.049, 0.591, 0.522], ["O", 0.4927, 0.3133, 0.5604], ["O", 0.1515, 0.2897, 0.7117], ["Si", 0.5377, 0.2502, 0.6864], ["O", 0.7409, 0.0843, 0.9579], ["O", 0.5479, 0.7038, 0.9558], ["O", 0.6117, 0.4553, 0.6213], ["O", 0.6719, 0.266, 0.8708], ["Sc", 0.4499, 0.918, 0.5343], ["Sc", 0.6785, 0.102, 0.6052], ["O", 0.3181, 0.8109, 0.5653], ["O", 0.4855, 0.9443, 0.4747], ["Sc", 0.1509, 0.1627, 0.5321], ["O", 0.5177, 0.2335, 0.9529], ["O", 0.5933, 0.8746, 0.8141], ["O", 0.0805, 0.9888, 0.6693], ["O", 0.4691, 0.6605, 0.7973], ["Sc", 0.9479, 0.9668, 0.6159], ["O", 0.8292, 0.0099, 0.7284], ["O", 0.4458, 0.5502, 0.5524], ["O", 0.3225, 0.9205, 0.6522], ["Sc", 0.3911, 0.0562, 0.758], ["Si", 0.4922, 0.9726, 0.8327], ["O", 0.8712, 0.349, 0.9868], ["O", 0.3638, 0.3696, 0.9866], ["O", 0.2993, 0.0442, 0.5407], ["Sc", 0.1005, 0.4934, 0.8288], ["O", 0.4734, 0.9053, 0.7341], ["Sc", 0.0889, 0.3922, 0.5866], ["O", 0.1931, 0.5026, 0.5444], ["Sc", 0.1751, 0.8782, 0.537], ["Sc", 0.8812, 0.7243, 0.8397], ["O", 0.9633, 0.9755, 0.4766], ["Sc", 0.6856, 0.2461, 0.9303], ["Sc", 0.3253, 0.3978, 0.9143], ["O", 0.5128, 0.1016, 0.8079], ["O", 0.2062, 0.5391, 0.7125], ["Si", 0.2704, 0.6374, 0.6817], ["O", 0.7919, 0.9571, 0.5733], ["O", 0.6978, 0.6366, 0.7066], ["O", 0.9283, 0.2248, 0.7106], ["O", 0.535, 0.0352, 0.573], ["O", 0.2642, 0.2816, 0.4856], ["O", 0.2806, 0.7861, 0.8918], ["O", 0.4714, 0.4679, 0.8868], ["Sc", 0.0765, 0.6429, 0.7459], ["O", 0.6968, 0.4533, 0.9515], ["O", 0.9555, 0.4781, 0.4788], ["Sc", 0.8586, 0.364, 0.5288], ["O", 0.1254, 0.1261, 0.4536], ["O", 0.8364, 0.094, 0.6474], ["O", 0.2436, 0.8082, 0.4814], ["O", 0.0225, 0.3835, 0.647], ["O", 0.7902, 0.277, 0.4787], ["O", 0.2415, 0.4594, 0.7914], ["Sc", 0.6397, 0.586, 0.9094], ["Sc", 0.8819, 0.8811, 0.5195], ["O", 0.5469, 0.7113, 0.871], ["O", 0.2496, 0.0142, 0.9544], ["Si", 0.6232, 0.3786, 0.5773], ["O", 0.0497, 0.7209, 0.9576], ["O", 0.0597, 0.722, 0.8628], ["O", 0.4655, 0.3663, 0.794], ["O", 0.7869, 0.1495, 0.7942], ["O", 0.7905, 0.6494, 0.8866], ["O", 0.229, 0.5152, 0.8738], ["O", 0.686, 0.4689, 0.5405], ["O", 0.2353, 0.5292, 0.9554], ["O", 0.9631, 0.4458, 0.7315], ["O", 0.7514, 0.3971, 0.783], ["O", 0.7768, 0.7726, 0.4824], ["Sc", 0.4017, 0.1654, 0.584], ["O", 0.2356, 0.2508, 0.8853], ["Sc", 0.7972, 0.7992, 0.6961], ["O", 0.0086, 0.0977, 0.7797], ["Sc", 0.3637, 0.777, 0.7624], ["Sc", 0.3958, 0.5026, 0.8283], ["O", 0.3578, 0.9219, 0.8121], ["O", 0.5461, 0.7153, 0.6356], ["Sc", 0.6262, 0.2652, 0.8121], ["O", 0.4003, 0.6855, 0.7038], ["O", 0.6197, 0.6265, 0.449], ["O", 0.7155, 0.6706, 0.8035]]}, "structure_after_r2scan": {"lattice_angstrom": [[10.88, 0.0, 0.0], [0.0, 10.88, 0.0], [0.0, 0.0, 31.452]], "sites_fractional": [["Si", 0.019, 0.029, 0.4317], ["Si", 0.2276, 0.2344, 0.4365], ["Si", 0.0109, 0.5203, 0.4317], ["Si", 0.2131, 0.7404, 0.4363], ["Si", 0.5257, 0.0168, 0.4314], ["Si", 0.7276, 0.2295, 0.4339], ["Si", 0.51, 0.5221, 0.4287], ["Si", 0.7281, 0.7318, 0.4334], ["Si", 0.1242, 0.3761, 0.3915], ["Si", 0.3733, 0.1262, 0.3931], ["Si", 0.1195, 0.8796, 0.3895], ["Si", 0.3648, 0.6361, 0.3916], ["Si", 0.6227, 0.3746, 0.3904], ["Si", 0.8731, 0.1311, 0.3897], ["Si", 0.6286, 0.8761, 0.3885], ["Si", 0.8706, 0.6267, 0.3894], ["Si", 0.0001, 0.2528, 0.3463], ["Si", 0.2518, 0.0007, 0.347], ["Si", 0.9971, 0.752, 0.346], ["Si", 0.2503, 0.501, 0.3472], ["Si", 0.4964, 0.2499, 0.347], ["Si", 0.7546, 0.0003, 0.3457], ["Si", 0.4979, 0.7518, 0.3465], ["Si", 0.7487, 0.4976, 0.3462], ["Si", 0.125, 0.125, 0.3027], ["Si", 0.375, 0.375, 0.3027], ["Si", 0.125, 0.625, 0.3027], ["Si", 0.375, 0.875, 0.3027], ["Si", 0.625, 0.125, 0.3027], ["Si", 0.875, 0.375, 0.3027], ["Si", 0.625, 0.625, 0.3027], ["Si", 0.875, 0.875, 0.3027], ["Si", 0.0, 0.0, 0.2594], ["Si", 0.25, 0.25, 0.2594], ["Si", 0.0, 0.5, 0.2594], ["Si", 0.25, 0.75, 0.2594], ["Si", 0.5, 0.0, 0.2594], ["Si", 0.75, 0.25, 0.2594], ["Si", 0.5, 0.5, 0.2594], ["Si", 0.75, 0.75, 0.2594], ["Si", 0.125, 0.375, 0.2162], ["Si", 0.375, 0.125, 0.2162], ["Si", 0.125, 0.875, 0.2162], ["Si", 0.375, 0.625, 0.2162], ["Si", 0.625, 0.375, 0.2162], ["Si", 0.875, 0.125, 0.2162], ["Si", 0.625, 0.875, 0.2162], ["Si", 0.875, 0.625, 0.2162], ["Si", 0.0, 0.25, 0.173], ["Si", 0.25, 0.0, 0.173], ["Si", 0.0, 0.75, 0.173], ["Si", 0.25, 0.5, 0.173], ["Si", 0.5, 0.25, 0.173], ["Si", 0.75, 0.0, 0.173], ["Si", 0.5, 0.75, 0.173], ["Si", 0.75, 0.5, 0.173], ["Si", 0.125, 0.125, 0.1297], ["Si", 0.375, 0.375, 0.1297], ["Si", 0.125, 0.625, 0.1297], ["Si", 0.375, 0.875, 0.1297], ["Si", 0.625, 0.125, 0.1297], ["Si", 0.875, 0.375, 0.1297], ["Si", 0.625, 0.625, 0.1297], ["Si", 0.875, 0.875, 0.1297], ["Si", 0.0076, 0.9969, 0.0869], ["Si", 0.249, 0.2472, 0.0854], ["Si", 0.9963, 0.504, 0.0844], ["Si", 0.2506, 0.7471, 0.0862], ["Si", 0.5056, 0.9984, 0.0856], ["Si", 0.7513, 0.2448, 0.0869], ["Si", 0.5044, 0.4968, 0.0871], ["Si", 0.7504, 0.7474, 0.0841], ["Si", 0.1218, 0.3752, 0.0426], ["Si", 0.3762, 0.1181, 0.0422], ["Si", 0.1274, 0.8703, 0.0415], ["Si", 0.3813, 0.622, 0.0442], ["Si", 0.6219, 0.3652, 0.0436], ["Si", 0.8827, 0.1217, 0.0453], ["Si", 0.636, 0.8822, 0.0397], ["Si", 0.8687, 0.6222, 0.0365], ["Si", 0.9844, 0.2594, 0.0002], ["Si", 0.2851, 0.9639, 0.9997], ["Si", 0.9766, 0.7773, 0.9973], ["Si", 0.2691, 0.4823, 0.003], ["Si", 0.4729, 0.2664, 0.9994], ["Si", 0.7819, 0.9972, 0.9959], ["Si", 0.4979, 0.7577, 0.0023], ["Si", 0.7644, 0.4545, 0.9971], ["O", 0.8793, 0.8864, 0.982], ["Sc", 0.4145, 0.6856, 0.5907], ["O", 0.9592, 0.5803, 0.8026], ["O", 0.057, 0.0074, 0.5657], ["O", 0.232, 0.9635, 0.7286], ["O", 0.3915, 0.8584, 0.9828], ["O", 0.4237, 0.1984, 0.7153], ["Sc", 0.5786, 0.6111, 0.514], ["Sc", 0.6877, 0.8204, 0.6033], ["O", 0.0152, 0.3089, 0.8256], ["Sc", 0.4465, 0.8281, 0.9135], ["Sc", 0.1479, 0.179, 0.8278], ["Si", 0.0127, 0.3449, 0.6944], ["O", 0.0148, 0.7736, 0.5365], ["O", 0.1129, 0.6269, 0.4497], ["Sc", 0.1491, 0.114, 0.9179], ["Sc", 0.1079, 0.1055, 0.7262], ["Si", 0.8029, 0.1254, 0.6938], ["O", 0.672, 0.1955, 0.7], ["O", 0.4874, 0.9757, 0.8815], ["Sc", 0.3093, 0.3547, 0.746], ["O", 0.6247, 0.9506, 0.6416], ["Sc", 0.488, 0.8681, 0.6721], ["O", 0.3179, 0.5948, 0.6361], ["O", 0.8528, 0.8118, 0.6384], ["O", 0.6251, 0.1232, 0.4452], ["Sc", 0.5748, 0.5575, 0.6698], ["O", 0.4586, 0.4833, 0.4752], ["O", 0.867, 0.8968, 0.8057], ["O", 0.0034, 0.27, 0.5459], ["Si", 0.5869, 0.7277, 0.8212], ["O", 0.5169, 0.3967, 0.6953], ["O", 0.1818, 0.7472, 0.6903], ["Si", 0.8614, 0.0222, 0.7803], ["O", 0.9384, 0.6959, 0.731], ["O", 0.5711, 0.7708, 0.5521], ["Sc", 0.1599, 0.6636, 0.9137], ["O", 0.5172, 0.2008, 0.6361], ["Sc", 0.1831, 0.8495, 0.8409], ["O", 0.0418, 0.2015, 0.9574], ["O", 0.2009, 0.74, 0.7848], ["O", 0.9469, 0.5012, 0.5619], ["Sc", 0.807, 0.5601, 0.7584], ["Sc", 0.8924, 0.2892, 0.7785], ["O", 0.2409, 0.1794, 0.7731], ["Si", 0.2021, 0.8976, 0.6819], ["Sc", 0.3414, 0.4177, 0.5256], ["O", 0.1284, 0.0234, 0.8605], ["O", 0.2421, 0.2746, 0.5719], ["O", 0.7218, 0.2748, 0.5766], ["Sc", 0.044, 0.5952, 0.5211], ["O", 0.488, 0.3251, 0.5583], ["O", 0.1424, 0.2806, 0.709], ["Si", 0.5335, 0.2518, 0.6845], ["O", 0.7404, 0.0843, 0.9568], ["O", 0.5456, 0.7059, 0.9555], ["O", 0.6108, 0.4687, 0.6171], ["O", 0.6659, 0.2694, 0.8694], ["Sc", 0.4476, 0.9252, 0.5322], ["Sc", 0.6755, 0.1039, 0.6007], ["O", 0.319, 0.8159, 0.5649], ["O", 0.484, 0.9402, 0.4724], ["Sc", 0.1475, 0.1657, 0.5302], ["O", 0.5159, 0.2325, 0.9516], ["O", 0.5855, 0.8745, 0.8112], ["O", 0.0775, 0.9744, 0.6697], ["O", 0.4661, 0.6616, 0.7987], ["Sc", 0.947, 0.967, 0.6143], ["O", 0.8241, 0.002, 0.7262], ["O", 0.439, 0.562, 0.5488], ["O", 0.3204, 0.912, 0.652], ["Sc", 0.3879, 0.0644, 0.756], ["Si", 0.489, 0.9757, 0.831], ["O", 0.8699, 0.3502, 0.9846], ["O", 0.3637, 0.3695, 0.9852], ["O", 0.2953, 0.0467, 0.5382], ["Sc", 0.0821, 0.4768, 0.8346], ["O", 0.4739, 0.9175, 0.7322], ["Sc", 0.0817, 0.3935, 0.5849], ["O", 0.1863, 0.505, 0.5437], ["Sc", 0.1746, 0.8819, 0.5361], ["Sc", 0.8793, 0.7226, 0.8409], ["O", 0.966, 0.9751, 0.4758], ["Sc", 0.6834, 0.2457, 0.9298], ["Sc", 0.3233, 0.397, 0.9139], ["O", 0.5089, 0.1059, 0.8063], ["O", 0.2297, 0.526, 0.7133], ["Si", 0.2862, 0.633, 0.6834], ["O", 0.7926, 0.9558, 0.5719], ["O", 0.7114, 0.6343, 0.7068], ["O", 0.9181, 0.2187, 0.7092], ["O", 0.5332, 0.0543, 0.5656], ["O", 0.2613, 0.285, 0.484], ["O", 0.2845, 0.7829, 0.8905], ["O", 0.4632, 0.4733, 0.884], ["Sc", 0.0944, 0.6184, 0.7514], ["O", 0.692, 0.4524, 0.9509], ["O", 0.9533, 0.4807, 0.4776], ["Sc", 0.8546, 0.3684, 0.5259], ["O", 0.1233, 0.1284, 0.4516], ["O", 0.8331, 0.0928, 0.6452], ["O", 0.2401, 0.8073, 0.4809], ["O", 0.0127, 0.3808, 0.6462], ["O", 0.788, 0.2781, 0.4767], ["O", 0.2109, 0.4651, 0.7909], ["Sc", 0.6351, 0.5869, 0.9098], ["Sc", 0.8786, 0.8815, 0.5174], ["O", 0.5521, 0.7189, 0.8716], ["O", 0.2488, 0.0145, 0.9534], ["Si", 0.6206, 0.3868, 0.5742], ["O", 0.049, 0.7241, 0.957], ["O", 0.058, 0.7269, 0.8633], ["O", 0.4431, 0.3719, 0.7929], ["O", 0.7773, 0.1425, 0.792], ["O", 0.7897, 0.6425, 0.8865], ["O", 0.2216, 0.5128, 0.8741], ["O", 0.6814, 0.4751, 0.5366], ["O", 0.2351, 0.5291, 0.9548], ["O", 0.9629, 0.4346, 0.7325], ["O", 0.7468, 0.3921, 0.7824], ["O", 0.7738, 0.7708, 0.4809], ["Sc", 0.3998, 0.1757, 0.5814], ["O", 0.2298, 0.2507, 0.8839], ["Sc", 0.8209, 0.7847, 0.6986], ["O", 0.0004, 0.0904, 0.7777], ["Sc", 0.3698, 0.7849, 0.7624], ["Sc", 0.3771, 0.5095, 0.8278], ["O", 0.3538, 0.9293, 0.8106], ["O", 0.5536, 0.7213, 0.6367], ["Sc", 0.6163, 0.2699, 0.8116], ["O", 0.4113, 0.6888, 0.7058], ["O", 0.6168, 0.628, 0.4461], ["O", 0.7142, 0.6702, 0.8034]]}, "definitions": "The barrier for holes is the channel's valence edge less the insulator's, and that for electrons is the insulator's conduction edge less the channel's. By our own rule, the glass's valence edge passes over one filled level for every 20 anions, which in oxides usually puts it 0.2 to 0.7 eV under the highest, and with nitrogen can put it further. Its conduction edge passes over up to as many empty levels that are spread over fewer than ten atoms.", "run_times": ["r²SCAN and HSE06 on the channel's crystal in our DFT code (8 atoms): 26 s on 16 vCPUs (Intel Xeon).", "melt, quench and vibrations of the glass with PET-MAD, 6 runs (104 atoms): 2,207 to 3,698 s each on 4 vCPUs (AMD EPYC).", "r²SCAN relaxation of the glass in our DFT code, 6 runs (104 atoms): 106 to 353 s each on 16 vCPUs (AMD EPYC, Intel Xeon).", "levels of the glass in our DFT code, once with HSE06 and twice with dielectric-dependent PBE0, 6 runs (104 atoms): 241 to 476 s each on 16 vCPUs (AMD EPYC, Intel Xeon).", "melt and quench of the insulator on the channel with PET-MAD, 10 runs (221 atoms): 1,011 to 1,446 s each on 16 vCPUs (AMD EPYC).", "r²SCAN relaxation of the stack in our DFT code, 10 runs (221 atoms): 116 to 209 s each on 16 vCPUs (Intel Xeon)."]}